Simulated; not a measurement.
{"formula": "Y12Co6Si", "space_group": "Im-3", "property": "magnetic ground state among collinear orders", "method": {"name": "r²SCAN", "program": "dft", "known_error": "On metals of V to Ni other than oxides and halides in our tests, it told rightly whether a magnet has a net moment or is an antiferromagnet in 82 of 96, made strong magnets' net moments 14% too large on average, and gave moments to 13 of 22 that have no magnetic order. Its competing phases and elements may have used any of our builds. Put on one zero, their energies agreed within 0.13 meV per atom in nine of ten, but about one magnetic run in fifty ended in another state."}, "notes": ["The moments are spins alone, and a site's is that within a sphere whose radius is about 0.4 of its atom's shortest bond.", "The polarisation is averaged over about 0.1 eV.", "Moments that are too large can reverse the polarisation's sign, as they do in iron.", "r²SCAN puts the magnetic metals Cr, Fe and Co too low in energy beside many of their compounds, so one that has been made can seem unstable, most of all where that element is among its competing phases.", "In our tests r²SCAN made most magnetic metals' net moments too large, a few by over half. A weak moment can be several times too large, and even a large one may not be real."], "caution": "Some of these results are doubtful; see the notes after them.", "structure": {"cell": {"a": 9.648}, "sites": [["Y", "24g", 0, 0.1926, 0.2995], ["Co", "12e", 0.1116, 0, 0.5], ["Si", "2a", 0, 0, 0]], "relaxed_in": "r²SCAN", "starting_structure": "a calculated one from the Alexandria database"}, "values": {"magnetic_order": "ferrimagnetic", "kind_of_order_is_decided_in_this_method": true, "net_moment_μB_per_formula_unit": 0.54, "magnetisation_T": 0.014, "site_moments_μB": {"Y": -0.13, "Co": 0.95}, "spin_polarisation_at_fermi_level_percent": 5, "list_of_orders": [{"order": "parallel spins on Co", "energy_meV_per_magnetic_atom": 0}, {"order": "spins opposed in 1/3 of the Co–Co pairs at 3.90 Å", "energy_meV_per_magnetic_atom": 13.4}, {"order": "spins opposed in all of the Co–Co pairs at 3.90 Å (0.8 μB on Co)", "energy_meV_per_magnetic_atom": 29}, {"order": "no moments", "energy_meV_per_magnetic_atom": 41}]}, "ground_state": {"method": "r²SCAN", "program": "dft", "energy_above_hull_meV_per_atom": 47}, "notes_on_the_results": {"notes": ["By their coarse meshes of k-points, the list's energies can be several meV off.", "The sites' moments are largely cancelled by an opposed spin that is spread over the other atoms and between them.", "This is the lowest state found from eight collinear starts. The list's distances and energies, per Co, are from rougher runs with fewer k-points, on the structure relaxed from parallel spins. With the two compared states relaxed and with the full k-points, the best other state whose large spins aren't parallel lies 11.5 meV per Co higher."]}}